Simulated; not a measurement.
{"formula": "La2ScPt3Sn4", "space_group": "P-4m2", "property": "Mössbauer parameters", "of": {"nucleus": "119Sn"}, "method": {"name": "r²SCAN", "program": "dft", "known_error": "In our tests its isomer shifts missed 27 measured ones by 0.12 mm/s on average, and its splittings were typically a quarter off, and too large for tin(II)."}, "notes": ["The parameters are for atoms at rest. Velocities are for the γ ray of 23.87 keV. The splitting has the sign of eQVzz, for the excited level's tabulated quadrupole moment Q of −132 mb (Stone, IAEA, INDC(NDS)-0833, 2021). A site's number counts its element's sites in the structure's order.", "The isomer shift is against CaSnO₃ or SnO₂, from the density at the nucleus by a straight line that is fitted to the measured shifts of 27 sites. How well it ranks similar crystals hasn't been tested.", "Spin–orbit coupling is left out, which can move the gradients at and beside Pt and Sn. In our tests it moved some heavy elements' by next to nothing, and Bi's in Bi₂Se₃ by over half.", "Where the asymmetry is near 1, the signs and Vzz's axis say little."], "values": {"sites": {"Sn1": {"isomer_shift_mm_per_s": 1.62, "quadrupole_splitting_mm_per_s": 0.94, "Vzz_1e21_V_per_m2": -11.3, "asymmetry": 0, "Vzz_axis": "along c"}, "Sn2": {"isomer_shift_mm_per_s": 1.6, "quadrupole_splitting_mm_per_s": 0.99, "Vzz_1e21_V_per_m2": -12.0, "asymmetry": 0, "Vzz_axis": "along c"}, "Sn3": {"isomer_shift_mm_per_s": 1.73, "quadrupole_splitting_mm_per_s": 1.24, "Vzz_1e21_V_per_m2": -13.4, "asymmetry": 0.84, "Vzz_axis": "at right angles to c"}}, "mean_isomer_shift_mm_per_s": 1.67}, "structure": {"cell": {"a": 4.47, "c": 11.787}, "sites": [["La", "2g", 0, 0.5, 0.2593], ["Sc", "1a", 0, 0, 0], ["Pt", "1b", 0.5, 0.5, 0], ["Pt", "2g", 0, 0.5, 0.6274], ["Sn", "1c", 0.5, 0.5, 0.5], ["Sn", "1d", 0, 0, 0.5], ["Sn", "2g", 0, 0.5, 0.8524]], "relaxed_in": "r²SCAN", "starting_structure": "a calculated one from the Alexandria database"}, "ground_state": {"method": "r²SCAN", "program": "dft", "energy_above_hull_meV_per_atom": 94, "magnetic_order": "none"}, "notes_on_the_results": {"notes": ["By Löwdin's projections, Sn1's valence shell holds 1.37 s and 2.78 p electrons, of which the p orbital along the axis of Vzz holds 1.06 electrons, and the two across it 0.86 each on average; Sn2's valence shell holds 1.36 s and 2.78 p electrons, of which the p orbital along the axis of Vzz holds 1.06 electrons, and the two across it 0.86 each on average; Sn3's valence shell holds 1.40 s and 3.21 p electrons, of which the p orbital along the axis of Vzz holds 1.15 electrons, and the two across it 1.03 each on average. These counts move charge from anions to cations, so they compare only between sites with like neighbours, and to about 0.03 electron. In our tests an imbalance of under 0.2 electron followed the gradient poorly. In a few test crystals an s electron was worth about +3.6 mm/s of shift, and a p electron −0.4."]}, "run_times": {"this_property": ["r²SCAN single point with electric field gradients (10 atoms, 1,620 k-points): 30 s on 16 vCPUs (AMD EPYC).", "r²SCAN single point with electric field gradients (10 atoms, 784 k-points): 1.7 min on 4 vCPUs (Intel Xeon).", "r²SCAN single point (10 atoms, 384 k-points): 64 s on 4 vCPUs (Intel Xeon).", "Together these used 19 vCPU-minutes."]}}